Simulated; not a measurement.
{"formula": "Sr2NiO4", "space_group": "Fd-3m", "property": "relaxed structure and formation energy", "method": {"name": "r²SCAN+U (U = 2.4 eV on Ni)", "program": "dft", "known_error": "On oxides and halides with a U in our tests, it missed measured formation enthalpies by 0.03 eV per atom and volumes by 1% on average. Its competing phases and elements may have used any of our builds. Put on one zero, their energies agreed within 0.13 meV per atom in nine of ten, but about one magnetic run in fifty ended in another state."}, "notes": ["A learned potential took the relaxation's first steps, and DFT finished it. No distortion of lower symmetry was looked for, except any that an order of spins or orbitals brings, so the crystal may be unstable against one.", "The hull is built from a list of measured and predicted phases of these elements, in the same method. Most of those were relaxed by a learned potential and then loosely by DFT, which in a few left the potential's cell as it was.", "The energies of the metals with a U, and of O₂, F₂ and Cl₂, each have a shift that is fitted to measured formation enthalpies.", "The states at the Fermi level are averaged over about 0.1 eV.", "The formation energy is relative to fcc Sr (ferromagnetic in r²SCAN, unlike the real metal; the moments lower that metal by about 8 meV per Sr atom), Ni's fitted energy and O₂'s fitted energy.", "r²SCAN+U can choose the wrong magnetic order, or give one to a crystal that really has none."], "caution": "Some of these results are doubtful; see the notes after them.", "structure": {"origin_choice": 2, "cell": {"a": 9.508}, "sites": [["Sr", "16c", 0, 0, 0], ["Ni", "8b", 0.375, 0.375, 0.375], ["O", "32e", 0.2619, 0.2619, 0.2619]], "relaxed_in": "r²SCAN+U (U = 2.4 eV on Ni)", "before_relaxation": {"source": "a calculated one from the Open Quantum Materials Database", "space_group": "Fd-3m", "origin_choice": 2, "cell": {"a": 9.477}, "sites": [["Sr", "16c", 0, 0, 0], ["Ni", "8b", 0.375, 0.375, 0.375], ["O", "32e", 0.2616, 0.2616, 0.2616]]}}, "values": {"formation_energy_eV_per_atom": -1.764, "energy_above_hull_meV_per_atom": 444, "band_gap_eV": 0.0, "states_at_fermi_level_per_eV_per_atom": 0.5, "unenhanced_sommerfeld_coefficient_mJ_per_K2_per_mol_of_atoms": 1.17, "density_g_per_cm3": 4.61, "volume_Å3_per_atom": 15.35, "magnetic_order": "ferromagnetic", "kind_of_order_is_decided_in_this_method": true, "net_moment_μB_per_formula_unit": 4.0, "dimensions_of_bonding": 3, "is_polar": false, "nearest_neighbours_Å": {"Ni–O": 1.86, "Sr–O": 2.5}, "neighbours": {"Sr": "6 O at 2.50 Å [SrO₆ octahedron, angles 85 to 95°]", "Ni": "4 O at 1.86 Å [NiO₄ tetrahedron]", "O": "1 Ni at 1.86 Å and 3 Sr at 2.50 Å"}, "shortest_distances_of_other_pairs_Å": {"Sr–Sr": 3.36, "Sr–Ni": 3.94}, "lowest_mixture_of_other_formulas": [{"formula": "Sr4Ni3O9", "space_group": "P321", "share_of_atoms": 0.762, "formation_energy_eV_per_atom": -2.105, "structure_is_from": "the Materials Project"}, {"formula": "SrO2", "space_group": "C2/c", "share_of_atoms": 0.143, "formation_energy_eV_per_atom": -2.196, "structure_is_from": "OQMD"}, {"formula": "SrO", "space_group": "Fm-3m", "share_of_atoms": 0.095, "formation_energy_eV_per_atom": -3.05, "structure_is_from": "the Materials Project"}], "energy_above_that_mixture_meV_per_atom": 444}, "notes_on_the_results": {"notes": ["Through its 6 O, Sr shares edges with 6 Sr, and corners with 6 Ni. Through its 4 O, Ni shares corners with 12 Sr.", "Another structure of this formula, one built by analogy with a form of Sr₂FeO₄, in space group I4/mmm, lies 411 meV per atom below the crystal. That structure has a formation energy of −2.175 eV per atom and 12.9 Å³ per atom, and is listed with 7 atoms in its primitive cell. On its own mesh of k-points, that structure's gap is zero in r²SCAN+U (a full calculation may find another magnetic order, and a gap that differs by about 1 eV).", "The SrO₂ in the mixture lies 9 meV per atom below a measured form, which is in space group I4/mmm (COD 1010114).", "The Ni ions lie on a symmetry axis and, by a rough count from the net moment, may have their d level partly filled. Uniform strains that split it led to no clearly lower state, but no run started from a Jahn–Teller distortion that alternates from ion to ion. So r²SCAN+U could have missed a gap that needs such a distortion, or an order of the orbitals or charges.", "Occupations of the d shells' natural orbitals, out of 1 for each spin, with U = 2.4 eV on Ni: Ni, majority 1.00 × 2, 0.99 × 3 and minority 0.91 × 2, 0.38 × 3.", "The electrons with a U may settle in several states, and this is the lowest that a search found in this cell.", "The crystal comes out as a metal with its U, which suits insulators: a U favours moments, and an order of charges or orbitals that would open a gap can be missed."]}, "run_times": {"relaxation_and_ground_state": ["The learned potential PET-OMat, first guess at the structure, which DFT may not use (14 atoms): 11 s on 4 vCPUs (AMD EPYC).", "r²SCAN+U single point, 21 runs (14 atoms, spin-polarised): from 5 s to 33 s (both of those: 4×4×4 k-mesh) on 4 vCPUs (AMD EPYC), summing to 6.8 min.", "r²SCAN+U single point, 5 runs (spin-polarised): from 7 s (28 atoms, 64 k-points, light settings) to 18 s (28 atoms, 256 k-points) on 16 vCPUs (AMD EPYC), summing to 53 s.", "r²SCAN+U search for the lowest filling of the orbitals, 2 runs (14 atoms, 16 k-points, spin-polarised, light settings): 9 to 26 s each on 4 vCPUs (AMD EPYC).", "r²SCAN+U relaxation, 2 runs (spin-polarised): 9 s (14 atoms, 6×6×6 k-mesh, 5 steps) and 16 s (28 atoms, 108 k-points, 4 steps) on 16 vCPUs (AMD EPYC).", "r²SCAN+U single point (14 atoms, 5×5×5 k-mesh, light settings): 7 s on 4 vCPUs (AMD EPYC).", "r²SCAN+U single point with band energies, 2 runs (14 atoms, 8×8×8 k-mesh, spin-polarised): 9 s (bands at 2 k-points) and 14 s (bands at 45 k-points) on 16 vCPUs (AMD EPYC).", "Together these used 58 vCPU-minutes."]}}